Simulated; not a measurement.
{"formula": "ScNi8", "space_group": "I4/mmm", "property": "optical response and colour of a metal", "method": {"name": "r²SCAN", "program": "dft", "known_error": "In our tests on 21 metals, its reflectance near 633 nm missed the measured one by 4 percentage points in the median, but by 19 to 28 in copper, TiN and AuAl₂, and in an earlier test by 38 in VN."}, "notes": ["The spectrum is that of independent particles, without local fields or spin–orbit coupling. The free electrons' damping isn't calculated, but taken as 0.1 eV. The transitions between bands are smeared by 0.1 eV, and their lifetimes, which would smooth peaks and dips, are left out.", "A reflectance is a flat surface's at normal incidence, and the colour is that of its mirror reflection in daylight. They and ε are means over polarisations. The film is free-standing and has that mean ε, and the sunlight is AM1.5G. The sphere is far smaller than the wavelength, and a value for a range is a mean over photon energy.", "These are the figures of the magnetic order that is given, and can change much with that order. The plasma energy and colour can be far off if the moments are false.", "The lowest plasmon is taken as the first energy at which ε₁ rises through zero with an ε₂ under 2, or under 5 if that zero is sharp. The strongest peak of energy loss can lie far higher. Over 8 eV ε₁ often grazes zero, so the plasmon can be many eV wide, and another zero could have counted. Its energy hasn't been tested against measurement.", "The remaining notes are on the crystal's structure and ground state.", "r²SCAN can give a metal moments that are too large, or that the real one lacks, and can choose the wrong order."], "structure": {"cell": {"a": 7.572, "c": 3.572}, "sites": [["Sc", "2a", 0, 0, 0], ["Ni", "8h", 0.326, 0.326, 0], ["Ni", "8i", 0.3397, 0, 0]], "relaxed_in": "r²SCAN", "starting_structure": "a calculated one from the Open Quantum Materials Database"}, "values": {"unscreened_plasma_energy_of_free_electrons_eV": 4.31, "polarisation_of_plasmon_and_onset": "none, as they are those of the mean ε", "lowest_plasmon_eV": 11.01, "interband_onset_eV": null, "reflectance_percent": {"450 nm": 58, "550 nm": 62, "633 nm": 62, "650 nm": 62}, "permittivity_at_633_nm": {"ε1": -6.4, "ε2": 24}, "interband_ε2": {"0.5 eV": 88, "0.75 eV": 55, "1 eV": 44, "1.25 eV": 35, "1.5 eV": 33, "2 eV": 23, "3 eV": 14, "5 eV": 8.7}, "plasmonic_quality_−ε1/ε2_at_633_nm": 0.27, "colour_CIELAB": {"L*": 82, "a*": -1, "b*": 3, "C*": 3}, "sunlight_absorbed_by_an_opaque_piece_percent": 35, "daylight_through_a_10_nm_film_percent": 20, "width_of_hyperbolic_range_eV": 0.0, "absorption_of_a_small_sphere_in_water_um2_per_um3": {"400 to 700 nm": 14, "700 to 1350 nm": 4.2}, "mean_interband_ε2_from_800_to_2500_nm": 48}, "ground_state": {"method": "r²SCAN", "program": "dft", "energy_above_hull_meV_per_atom": 64, "magnetic_order": "ferromagnetic"}, "notes_on_the_results": {"notes": ["With the transitions between bands, the lowest plasmon lies at 11.01 eV, where the mean ε₁ rises through zero and ε₂, with the free electrons' part, is 1.9.", "Up to 8 eV, the mean ε₂ of the transitions between bands has a local peak of 9.5 at 5.2 eV. It is already over 1 at 0.3 eV, the lowest energy that is looked at, so no onset is given. A clear window, in which it stays under 1 just above the plasmon, is looked for only where the plasmon lies under 5 eV.", "Between 0.5 and 5 eV, a small sphere of it in water absorbs with its most prominent peak at 4.36 eV, where its cross-section for each volume is 67 μm² per μm³ and ε is −2.5 + 6.4i. The sphere's plasmon needs ε₁ near −3.5 and a small ε₂."]}, "run_times": {"this_property": ["r²SCAN single point with independent-particle optics (9 atoms, 1,029 k-points, 160 bands, k·p interpolation between the k-points, spin-polarised): 7.0 min on 4 vCPUs (Intel Xeon)."]}}